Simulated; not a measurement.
{"defect": "a vacancy of O", "place": "5.4 Å from the electrode's outer plane at interface 1, in the amorphous Al₂O₃", "stack": "amorphous Al₂O₃ between W(110) electrodes with 6.2 more O per nm²", "series": ["A vacancy of O, in a stack of amorphous Al₂O₃ between W(110) electrodes with 6.2 more O per nm², by its depth"], "model": "The clean cell has 259 atoms and an area of 114 Å², with sides of 10.4 and 11.0 Å. It repeats the electrode and the oxide with no vacuum, so it's a shorted capacitor with two interfaces, whose outer planes of metal are 19.1 Å apart. The electrode is 5 atomic planes of bcc W(110). It has r²SCAN's lattice. The oxide has 7 O atoms beyond its formula for each interface. So thin a glass lies partly in layers along the electrodes. The learned potential PET-MAD melted the oxide and cooled it over 19 ps to its bulk's density, with springs that kept the electrode whole and the layers from mixing. r²SCAN took the lowest of 3 such stacks, tried 14 local disturbances on it (none of the last round lowered it by over 0.06 eV), and relaxed its atoms and period. It is one model, and a real interface has many structures. A barrier comes from a straight line through the oxide's inner potentials, extended towards the metal, though in a glass they can bend. ", "method": "Plane-wave PAW DFT, with waves that fade out about a cutoff of 510 eV and end at 561, a shifted 2×2×1 k-mesh and 0.2 eV of Gaussian smearing, extrapolated to none. The meta-GGA r²SCAN and the screened hybrid HSE06 each relaxed all the atoms, and the meta-GGA LAK is a single point on r²SCAN's structures. Each functional's last run had a search for lower electronic states, and a free spin unless a note says otherwise. A hybrid gives the oxide the widest gap of these, and is the least suited to the metal. The learned potential PET-MAD relaxed 22 starts at this site. r²SCAN relaxed 3 of the resulting forms and the unrelaxed site, and then the lowest with its ions moved as for a higher and a lower charge. HSE06 began from r²SCAN's lowest, from any near rival of another charge, from the unrelaxed site, and with those moves if a level lay near the Fermi level. Before r²SCAN's lowest form was chosen, another learned potential relaxed 64 distortions of the best so far, and r²SCAN relaxed 3 of the new forms that it gave. The lattice is the clean stack's. Every formation energy includes r²SCAN's step to a 4×4×1 mesh, which is +0.02 eV. The oxide's band edges are its bulk's in the same functional, lined up by the potential at its inner atoms. A glass's lie in the tails of its bands. The cell is neutral, so any charge on the defect comes from the electrodes, whose Fermi level sets it. Every value is for this cell's 8.8 × 10¹³ defects per cm², with no correction to a lone defect. Inside the oxide that density favours smaller charges, lowers a positive defect's levels and raises a negative one's. No value has vibrations or temperature.", "known_errors": "Against 10 measured barriers for electrons, in stacks with stoichiometric interfaces, HSE06 was 1.34 eV off on average (42% of their size), mostly too low. That failed our check, as it did no better between like cases than predicting no change. Against 8 measured barriers for electrons, in stacks with oxidised interfaces, HSE06 was 0.80 eV off on average (25% of their size), mostly too low. That failed our check, as it did no better between like cases than predicting no change. A defect's shift of the barrier had the measured sign in 9 of 9 cases in HSE06, as a median over sites, though 7 of those medians were under 0.1 eV. No formation energy or size of a shift was checked. Where this model's barriers differ from a real gate's, a defect inside the oxide can take another charge there, and its energy differs by about its charge times that. In r²SCAN, doubling the cell's area (at one k-point) lowered the formation energies of charged defects inside the oxide by 0.07 to 0.21 eV in HfO₂ (four cases, averaging 3.5% of their mean size) and by 0.4 to 0.5 eV in SiO₂ (three, 23%). It moved two in amorphous Al₂O₃ by −0.1 and +0.7 eV, the second of which had rebuilt the small cell's glass, and two at an interface by up to 0.06 eV. A harder search, from other random starts, agreed within 0.02 eV in 22 of 23 sampled cases, and lowered one O vacancy in a glass by 1.4 eV (23%). Both used only PET-MAD. Further starts from another learned potential lowered 5 of 50 cases by over 0.1 eV, by a median of 0.4 eV (19%) and up to 4.8, and the method says whether this case had those. No search annealed, so a lower form can still be missed, above all in a glass.", "notes": ["In HSE06 and r²SCAN the bonding also changed over 5 Å from the defect (O101–Al165, W78–O101 and O133–Al215), which is particular to this model, and the bands' shifts include that dipole.", "By a continuum model that is good to about a factor of two, with a charge of +2 its periodic copies raise the formation energy by roughly 0.2 eV, against a lone defect's between the same electrodes.", "In HSE06 and LAK the program warned that some Bader basins are unstable, as they can be in a metal, so those atoms' charges are less sure.", "So the bands' shifts may include about that much of the stack's own rearrangement."], "conventions": "A formation energy exchanges atoms with O₂ molecules. Edges and peaks count from the Fermi level, and the near atoms' places from the defect, with z rising through the oxide from interface 1 to 2. The barrier runs from the Fermi level to the oxide's conduction edge, and HSE06's is for its own relaxed stack. The bands' shift fades towards a far electrode because the two are shorted. A peak is one in the density of Kohn–Sham states on the oxide's atoms near the defect, between −5 and +2.8 eV, and isn't a charge transition level. An orbital of both spins that lay wholly on those atoms would count as two states. The defect's charge state counts from the clean site, and is inferred from the count of electrons, the spin and the electrode's gain of Bader electrons, where those agree. Other charge states are given if they were found within 0.7 eV in r²SCAN, or 0.35 in HSE06. The electrode's gain is a tenth to four fifths of the charge, since the oxide's polarisation offsets part of it, and its outer layer can take part. The energy of moving this site's O atom elsewhere is the vacancy's formation energy plus that of the O in its new place, in a separate cell with r²SCAN's structure, so the two don't interact. A negative scavenging energy means that the electrode's interior would take it. An O that is added at the interface often takes another's site and pushes that one along it or into the oxide, so its energy depends on this model's structure.", "the_site_in_the_clean_stack_in_r²SCAN": [{"atom": "O195", "bonds_angstrom": ["Al 1.77", "Al 1.88", "Al 1.97", "Al 2.22"], "bader_charge": -1.72}], "formation_energy_eV": {"HSE06": 4.4, "LAK": 4.64, "r²SCAN": 4.75}, "inferred_charge_state": {"HSE06": "+2", "LAK": "+2", "r²SCAN": "+2"}, "scavenging_energies_eV": {"between the electrode's inner atoms": {"HSE06": 5.16, "LAK": 5.43, "r²SCAN": 5.13}}, "moving_its_O_to_the_nearer_interface_eV": {"HSE06": 0.22, "LAK": 0.34, "r²SCAN": 0.34}, "electron_barrier_of_the_clean_interface_eV": {"HSE06": 1.33, "LAK": 1.11, "r²SCAN": 1.11}, "agreement_of_the_functionals": {"formation_energy": "the same sign in all, with a spread of 0.35 eV, or 8% of its mean size"}, "relaxed_structure": {"HSE06": {"bonds_angstrom": {"Al185": {"O202": 1.71, "O115": 1.71, "O159": 1.75, "O229": 1.78}, "Al96": {"O97": 1.75, "O149": 1.76, "O169": 1.79, "O162": 1.8}, "Al102": {"O181": 1.73, "O214": 1.76, "O157": 1.77, "O149": 1.85}, "Al163": {"O160": 1.73, "O242": 1.77, "O159": 1.78, "O157": 1.8}}, "distances_across_the_vacancy_angstrom": {"Al185–Al163": {"now": 3.16, "clean": 2.74}, "Al96–Al102": {"now": 3.37, "clean": 2.92}, "Al102–Al163": {"now": 3.26, "clean": 3.01}, "Al185–Al96": {"now": 4.21, "clean": 3.21}, "Al185–Al102": {"now": 4.43, "clean": 3.36}, "Al96–Al163": {"now": 4.04, "clean": 3.7}}, "new_bonds_between_host_atoms_angstrom": {"O101–Al165": 1.84, "Al126–O228": 2.05, "Al185–O229": 1.78}, "broken_bonds_angstrom": {"W77–O86": 3.33, "W78–O101": 2.89, "Al165–O228": 3.01, "O175–Al193": 2.63, "Al186–O229": 2.32}, "largest_move_of_a_host_atom_angstrom": {"within 5 Å": 1.0, "beyond": 0.59}, "near_atoms_angstrom": {"O149": [-1.15, 0.46, -1.26], "O115": [-0.5, 0.09, 2.03], "Al102": [0.53, 0.31, -2.01], "Al96": [-2.15, -0.44, -0.12], "O157": [1.42, -1.06, -1.34], "Al163": [1.69, -1.61, 0.35], "O159": [2.11, -0.2, 1.34], "Al185": [1.04, 0.74, 2.36], "O242": [0.33, -2.46, 1.11], "O214": [1.23, 1.89, -1.68], "O169": [-2.01, -1.86, 0.98], "Al105": [-0.63, -1.63, 2.44], "O97": [-2.73, 0.67, 1.11], "O103": [-1.13, -2.85, -1.39], "O202": [1.24, 2.42, 2.22], "Al201": [-2.41, 1.54, -2.07], "Al197": [-2.12, 0.57, 2.79], "O181": [0.19, 0.12, -3.7], "O162": [-3.39, -1.17, -1.2], "O160": [3.1, -2.5, -0.12], "O229": [1.28, 0.76, 4.13]}}, "r²SCAN": {"bonds_angstrom": {"Al185": {"O115": 1.71, "O202": 1.71, "O159": 1.75, "O229": 1.79}, "Al96": {"O97": 1.75, "O149": 1.76, "O169": 1.79, "O162": 1.8}, "Al102": {"O181": 1.73, "O214": 1.76, "O157": 1.77, "O149": 1.85}, "Al163": {"O160": 1.73, "O242": 1.77, "O159": 1.78, "O157": 1.8}}, "distances_across_the_vacancy_angstrom": {"Al185–Al163": {"now": 3.15, "clean": 2.75}, "Al96–Al102": {"now": 3.36, "clean": 2.91}, "Al102–Al163": {"now": 3.26, "clean": 3.01}, "Al185–Al96": {"now": 4.2, "clean": 3.21}, "Al185–Al102": {"now": 4.41, "clean": 3.35}, "Al96–Al163": {"now": 4.03, "clean": 3.7}}, "new_bonds_between_host_atoms_angstrom": {"O101–Al165": 1.84, "Al126–O228": 2.04, "O133–Al215": 2.19, "Al185–O229": 1.79}, "broken_bonds_angstrom": {"W77–O86": 3.33, "W78–O101": 2.89, "Al165–O228": 3.0, "O175–Al193": 2.63}, "largest_move_of_a_host_atom_angstrom": {"within 5 Å": 1.0, "beyond": 0.58}}}, "other_minima_without_the_electronic_search": {"HSE06": [{"eV_higher": 0.54}, {"eV_higher": 1.74}], "r²SCAN": [{"eV_higher": 0.41}, {"eV_higher": 0.53}, {"eV_higher": 0.86}, {"eV_higher": 1.7}]}, "electrons": {"HSE06": {"oxide_edges_nearest_the_defect_in_the_clean_stack_eV": {"valence": -4.07, "conduction": 1.37}, "those_edges_as_the_layer_of_defects_shifts_them_eV": {"valence": -4.59, "conduction": 0.85}, "peaks_that_it_adds_in_that_gap": "none found", "bader_electrons_gained_by_the_electrode": 0.94, "bader_charges": {"Al185": 2.57, "Al96": 2.57, "Al102": 2.57, "Al163": 2.57}, "their_changes_from_the_clean_stack": {"Al185": 0.0, "Al96": -0.01, "Al102": -0.02, "Al163": 0.0}, "spin_on_the_near_atoms_muB": 0.0, "shift_of_the_oxide's_bands_eV_by_distance_from_that_interface": {"4 Å": -0.45, "8 Å": -0.64, "11 Å": -0.6, "13 Å": -0.46, "16 Å": -0.23}}, "LAK": {"oxide_edges_nearest_the_defect_in_the_clean_stack_eV": {"valence": -3.34, "conduction": 1.14}, "those_edges_as_the_layer_of_defects_shifts_them_eV": {"valence": -3.84, "conduction": 0.64}, "peaks_that_it_adds_in_that_gap": "none found", "bader_electrons_gained_by_the_electrode": 0.98, "bader_charges": {"Al185": 2.59, "Al96": 2.59, "Al102": 2.59, "Al163": 2.59}, "their_changes_from_the_clean_stack": {"Al185": 0.0, "Al96": -0.01, "Al102": -0.01, "Al163": 0.0}, "spin_on_the_near_atoms_muB": 0.0, "shift_of_the_oxide's_bands_eV_by_distance_from_that_interface": {"4 Å": -0.44, "8 Å": -0.65, "11 Å": -0.61, "13 Å": -0.47, "16 Å": -0.23}}, "r²SCAN": {"oxide_edges_nearest_the_defect_in_the_clean_stack_eV": {"valence": -3.23, "conduction": 1.14}, "those_edges_as_the_layer_of_defects_shifts_them_eV": {"valence": -3.73, "conduction": 0.64}, "peaks_that_it_adds_in_that_gap": "none found", "bader_electrons_gained_by_the_electrode": 0.93, "bader_charges": {"Al185": 2.58, "Al96": 2.58, "Al102": 2.58, "Al163": 2.58}, "their_changes_from_the_clean_stack": {"Al185": 0.0, "Al96": -0.01, "Al102": -0.01, "Al163": 0.0}, "spin_on_the_near_atoms_muB": 0.0, "shift_of_the_oxide's_bands_eV_by_distance_from_that_interface": {"4 Å": -0.44, "8 Å": -0.64, "11 Å": -0.6, "13 Å": -0.46, "16 Å": -0.24}}}, "run_times": ["search of the defect's forms with the learned potential PET-MAD, 3 runs (258 to 260 atoms): 245 to 399 s each on 16 vCPUs (AMD EPYC, Intel Xeon).", "relaxation with r²SCAN, 15 runs (259 to 260 atoms): 66 to 471 s each on 16 vCPUs (AMD EPYC, Intel Xeon).", "single point with r²SCAN, 9 runs (258 to 260 atoms): 133 to 1,197 s each on 32 vCPUs (AMD EPYC, Intel Xeon).", "relaxation with r²SCAN, 9 runs (258 atoms): 221 to 623 s each on 32 vCPUs (AMD EPYC, Intel Xeon).", "relaxations with a learned potential, and not DFT, 3 runs (258 to 260 atoms): 9 to 15 s each on one shared H100.", "single point with HSE06, 5 runs (258 to 260 atoms): 111 to 151 s each on one H200.", "relaxation with HSE06, 5 runs (258 to 259 atoms): 26 to 43 s each on one H200.", "single point with LAK, 5 runs (258 to 260 atoms): 511 to 1,173 s each on 32 vCPUs (AMD EPYC, Intel Xeon).", "survey of an interstitial's places with the learned potential PET-MAD, 2 runs (260 atoms): 129 to 174 s each on 16 vCPUs (AMD EPYC).", "single point with PBEsol, 3 runs (259 to 260 atoms): 203 to 425 s each on 32 vCPUs (AMD EPYC, Intel Xeon)."]}